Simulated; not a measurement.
{"formula": "GeO2N", "space_group": "Pm", "property": "relaxed structure and formation energy", "method": {"name": "r²SCAN+rVV10", "program": "dft", "known_error": "On layered crystals in our tests, it missed measured formation enthalpies by 0.08 eV per atom and volumes by 1.9% on average. Its competing phases and elements may have used one too. Put on one zero, their energies agreed within 0.13 meV per atom in nine of ten, but about one magnetic run in fifty ended in another state."}, "notes": ["The hull is built from a list of measured and predicted phases of these elements, in the same method. Most of those were relaxed by a learned potential and then loosely by DFT, which in a few left the potential's cell as it was.", "A label such as Ge1 counts that element's sites, in the structure's order.", "The formation energy is relative to diamond Ge, O₂ molecules and N₂ molecules.", "Our list of phases has no other structure of this formula, so none was compared.", "The gap in r²SCAN+rVV10 is typically 20 to 30% too narrow, by our tests."], "values": {"formation_energy_eV_per_atom": -1.292, "energy_above_hull_meV_per_atom": 147, "cohesive_energy_eV_per_atom": 4.93, "band_gap_eV": 4.16, "gap_is_direct": true, "least_direct_gap_eV": 4.16, "density_g_per_cm3": 3.48, "volume_Å3_per_atom": 14.16, "magnetic_order": "none", "dimensions_of_bonding": 2, "is_polar": true, "nearest_neighbours_Å": {"N–N": 1.09, "Ge–O": 1.75}, "neighbours": {"Ge1 and Ge2": "4 O at 1.75 to 1.76 Å [GeO₄ tetrahedron, angles 102 to 115°]", "O1, O2, O3 and O4": "2 Ge at 1.75 to 1.76 Å (115 to 127° apart)", "N1 and N2": "1 N at 1.09 Å"}, "shortest_distances_of_other_pairs_Å": {"Ge–Ge": 2.97}, "lowest_mixture_of_other_formulas": [{"formula": "GeO2", "space_group": "P4_2/mnm", "share_of_atoms": 0.75, "formation_energy_eV_per_atom": -1.903, "structure_is_from": "the Materials Project"}, {"formula": "N2", "space_group": "P4_2/mnm", "share_of_atoms": 0.25, "formation_energy_eV_per_atom": -0.047, "structure_is_from": "the Materials Project"}], "energy_above_that_mixture_meV_per_atom": 147}, "structure": {"cell": {"a": 4.896, "b": 2.972, "c": 8.047, "beta": 104.69}, "sites": [["Ge", "1a", 0, 0, 0], ["Ge", "1a", 0.3954, 0, 0.748], ["O", "1a", 0.0652, 0, 0.7953], ["O", "1a", 0.6303, 0, 0.9533], ["O", "1b", 0.1224, 0.5, 0.1113], ["O", "1b", 0.4326, 0.5, 0.6385], ["N", "1a", 0.6485, 0, 0.3488], ["N", "1a", 0.8746, 0, 0.4114]], "relaxed_in": "r²SCAN+rVV10", "before_relaxation": {"source": "a calculated one from the Alexandria database", "space_group": "Pm", "cell": {"a": 5.083, "b": 3.007, "c": 9.195, "beta": 104.03}, "sites": [["Ge", "1a", 0, 0, 0], ["Ge", "1a", 0.4037, 0, 0.78], ["O", "1a", 0.0825, 0, 0.8233], ["O", "1a", 0.6408, 0, 0.957], ["O", "1b", 0.1136, 0.5, 0.1007], ["O", "1b", 0.4335, 0.5, 0.6802], ["N", "1a", 0.657, 0, 0.3596], ["N", "1a", 0.8585, 0, 0.4411]]}}, "notes_on_the_results": {"notes": ["DFT reaches this structure both by itself and after a learned potential has taken the relaxation's first steps. No distortion of lower symmetry was looked for, except any that an order of spins or orbitals brings, so the crystal may be unstable against one.", "Through its 4 O, each Ge shares corners with 4 Ge (Ge–O–Ge 115 to 127°). That count leaves out N.", "The strongest bonds, judged by their lengths, form layers and separate N₂ groups, and the shortest contact between those is N–N at 2.97 Å. That joins two of one kind of part, and not parts of different kinds.", "No moments survive from a start with parallel spins.", "The band gap is direct, at Γ. The valence bands are as high at the zone-boundary point k = (0, 0, 0.5), to within 0.01 eV. Here k is in the reciprocal axes of the conventional cell."]}, "run_times": {"relaxation_and_ground_state": ["The learned potential PET-MAD, first guess at the structure, which DFT may not use (8 atoms): 19 s on 4 vCPUs (AMD EPYC).", "r²SCAN+rVV10 single point, 2 runs (8 atoms, spin-polarised): 14 s (64 k-points) and 16 s (80 k-points) on 4 vCPUs (AMD EPYC).", "r²SCAN+rVV10 relaxation, 4 runs (8 atoms): from 9 s (80 k-points, 2 steps) to 20 s (80 k-points, 9 steps) on 4 vCPUs (AMD EPYC), summing to 52 s.", "r²SCAN+rVV10 relaxation (8 atoms, 336 k-points, 2 steps): 11 s on 16 vCPUs (AMD EPYC).", "r²SCAN+rVV10 single point with band energies (8 atoms, 80 k-points, bands at 154 k-points): 8 s on 16 vCPUs (AMD EPYC).", "r²SCAN+rVV10 single point with band energies (8 atoms, 80 k-points, bands at 10 k-points): 7 s on 4 vCPUs (AMD EPYC).", "Together these used 12 vCPU-minutes."]}}